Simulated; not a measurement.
{"formula": "Mn2FeNiN", "space_group": "P4/mmm", "property": "optical response and colour of a metal", "method": {"name": "r²SCAN", "program": "dft", "known_error": "In our tests on 21 metals, its reflectance near 633 nm missed the measured one by 4 percentage points in the median, but by 19 to 28 in copper, TiN and AuAl₂, and in an earlier test by 38 in VN."}, "notes": ["The spectrum is that of independent particles, without local fields or spin–orbit coupling. The free electrons' damping isn't calculated, but taken as 0.1 eV. The transitions between bands are smeared by 0.1 eV, and their lifetimes, which would smooth peaks and dips, are left out.", "A reflectance is a flat surface's at normal incidence, and the colour is that of its mirror reflection in daylight. They and ε are means over polarisations. The film is free-standing and has that mean ε, and the sunlight is AM1.5G. The sphere is far smaller than the wavelength, and a value for a range is a mean over photon energy. The dip is the lowest clear local minimum from 390 to 750 nm, and its place is only rough.", "These are the figures of the magnetic order that is given, and can change much with that order. The plasma energy and colour can be far off if the moments are false.", "The lowest plasmon is taken as the first energy at which ε₁ rises through zero with an ε₂ under 2, or under 5 if that zero is sharp. The strongest peak of energy loss can lie far higher. Over 8 eV ε₁ often grazes zero, so the plasmon can be many eV wide, and another zero could have counted. Its energy hasn't been tested against measurement.", "The remaining notes are on the crystal's structure and ground state.", "r²SCAN can give a metal moments that are too large, or that the real one lacks, and can choose the wrong order.", "r²SCAN's large moments on Mn made several metals' volumes over 5% too large in our tests."], "structure": {"cell": {"a": 3.904, "c": 3.796}, "sites": [["Mn", "2e", 0, 0.5, 0.5], ["Fe", "1a", 0, 0, 0], ["Ni", "1c", 0.5, 0.5, 0], ["N", "1b", 0, 0, 0.5]], "relaxed_in": "r²SCAN", "starting_structure": "a calculated one from the Alexandria database"}, "values": {"unscreened_plasma_energy_of_free_electrons_eV": 3.47, "least_unscreened_plasma_energy_over_polarisations_eV": 3.31, "polarisation_of_plasmon_and_onset": "none, as they are those of the mean ε", "lowest_plasmon_eV": 13.35, "interband_onset_eV": null, "reflectance_percent": {"450 nm": 44, "550 nm": 46, "633 nm": 47, "650 nm": 47}, "permittivity_at_633_nm": {"ε1": 7.4, "ε2": 18}, "dip_in_reflectance": {"wavelength_nm": 740, "reflectance_percent": 44}, "interband_ε2": {"0.5 eV": 25, "0.75 eV": 28, "1 eV": 26, "1.25 eV": 20, "1.5 eV": 15, "2 eV": 18, "3 eV": 16, "5 eV": 8.0}, "colour_CIELAB": {"L*": 74, "a*": 0, "b*": 2, "C*": 2}, "sunlight_absorbed_by_an_opaque_piece_percent": 50, "daylight_through_a_10_nm_film_percent": 26, "width_of_hyperbolic_range_eV": 0.0, "absorption_of_a_small_sphere_in_water_um2_per_um3": {"400 to 700 nm": 13, "700 to 1350 nm": 6.5}, "mean_interband_ε2_from_800_to_2500_nm": 24}, "ground_state": {"method": "r²SCAN", "program": "dft", "energy_above_hull_meV_per_atom": 113, "magnetic_order": "ferromagnetic"}, "notes_on_the_results": {"notes": ["The free electrons' plasma energy is 3.47 eV (3.5 across c and 3.3 along c). The mean ε₁ first rises through zero at 0.63 eV, but with an ε₂ of 35 that is too damped to count as a plasmon. The lowest zero that is sharp, or has little loss, is the plasmon at 13.35 eV.", "Up to 8 eV, the mean ε₂ of the transitions between bands has local peaks of 29 at 0.7 eV and 18 at 2.0 eV. It is already over 1 at 0.3 eV, the lowest energy that is looked at, so no onset is given. A clear window, in which it stays under 1 just above the plasmon, is looked for only where the plasmon lies under 5 eV.", "At 633 nm, depending on the polarisation, it reflects 47% across c and 49% along c, a contrast of 2 points.", "The absorption of a small sphere of it in water has no strong, clear peak between 0.5 and 5 eV, but rises to 60 μm² per μm³ by 5 eV. The sphere's plasmon needs ε₁ near −3.5 and a small ε₂.", "From 0.53 eV to 1.21 eV, ε₁ is negative for one polarisation and positive for another, and that is the widest of several such stretches. But to count as hyperbolic it has to be larger in size than ε₂ in both, and no such range is 0.05 eV wide. Within that stretch it comes nearest at 0.72 eV, where ε is −5.3 + 35i across c and 14 + 25i along c."]}, "run_times": {"this_property": ["r²SCAN single point with independent-particle optics (5 atoms, 1,458 k-points, 81 bands, k·p interpolation between the k-points, spin-polarised): 76 s on 4 vCPUs (AMD EPYC)."]}}